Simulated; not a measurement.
{"formula": "Ba2GeO4", "space_group": "Pnma", "property": "electronic permittivity and Born charges", "method": {"name": "HSE06 perturbation theory, with the ions held, on the structure from r²SCAN", "program": "dft", "known_error": "In our tests of HSE06 on 19 crystals without moments, the electronic permittivity was typically 2% from the measured one, and at worst 35% too low."}, "notes": ["The indices and the reflectance, at normal incidence, hold well below the gap and above the vibrations, and the polarisability is by Clausius and Mossotti's relation. A single permittivity is a mean over directions, and the single index and the reflectance follow from the mean electronic permittivity. The principal indices are listed lowest first, and the birefringence is their spread.", "Tensors have x along a and y in the plane of a and b, and a Born tensor is that of the atom at its site's listed position, with a row for each direction of the field. An element's sites are numbered in the structure's order.", "The structure's stability wasn't tested in HSE06.", "The remaining notes are on the crystal's structure and ground state.", "The gap in r²SCAN is typically 20 to 30% too narrow, by our tests."], "caution": "The crystal's structure or ground state is in some doubt; see the notes after the results.", "values": {"electronic_permittivity": 2.92, "refractive_index": 1.71, "principal_refractive_indices": [1.698, 1.711, 1.719], "birefringence": 0.022, "reflectance_below_the_gap": 0.069, "electronic_polarisability_Å3_per_formula_unit": 12.9, "electronic_permittivity_tensor": [[2.88, 0, 0], [0, 2.93, 0], [0, 0, 2.96]], "born_charges_e": [{"site": "Ba1", "mean": 2.62, "tensor": [[2.19, -0.54, 0.16], [-0.57, 2.8, -0.41], [0.04, -0.19, 2.88]]}, {"site": "Ba2", "mean": 2.62, "tensor": [[3.01, 0, 0.01], [0, 2.66, 0], [-0.08, 0, 2.2]]}, {"site": "Ge", "mean": 2.91, "tensor": [[2.69, 0, 0.05], [0, 2.76, 0], [-0.02, 0, 3.27]]}, {"site": "O1", "mean": -2.11, "tensor": [[-2.52, 0, -0.07], [0, -1.84, 0], [-0.03, 0, -1.97]]}, {"site": "O2", "mean": -2.05, "tensor": [[-1.7, 0, -0.08], [0, -1.68, 0], [-0.12, 0, -2.78]]}, {"site": "O3", "mean": -1.99, "tensor": [[-1.83, 0.28, 0.12], [0.21, -2.35, -0.06], [0.05, -0.03, -1.8]]}]}, "measured": ["Measured: refractive index 1.83 (orthorhombic, at 589 nm, least principal value).", "Measured: refractive index 1.87 (orthorhombic, at 589 nm, greatest principal value)."], "structure": {"cell": {"a": 12.64, "b": 7.823, "c": 5.587}, "sites": [["Ba", "4a", 0, 0, 0], ["Ba", "4c", 0.2154, 0.25, 0.4849], ["Ge", "4c", 0.3997, 0.25, 0.9343], ["O", "4c", 0.0299, 0.25, 0.6899], ["O", "4c", 0.4065, 0.25, 0.2483], ["O", "8d", 0.1647, 0.5687, 0.311]], "relaxed_in": "r²SCAN", "starting_structure": "a calculated one from the Materials Project"}, "ground_state": {"method": "r²SCAN", "program": "dft", "energy_above_hull_meV_per_atom": 72, "magnetic_order": "none"}, "notes_on_the_results": {"notes": ["The remaining notes are on the crystal's structure and ground state.", "The crystal lies 72 meV per atom above another structure of this formula, one from the Materials Project in space group P2_1/c."]}, "run_times": {"this_property": ["HSE06 single point (28 atoms, 6 k-points): 19 s on 16 vCPUs (AMD EPYC).", "HSE06 DFPT permittivity and Born charges with their ground state (28 atoms, 6 k-points, further k-points of its own for the field's response): 97 s on 16 vCPUs (AMD EPYC).", "Together these used 31 vCPU-minutes."]}}